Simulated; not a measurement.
{"formula": "RbKMnF6", "space_group": "F-43m", "property": "refractive index and optical absorption", "method": {"name": "r²SCAN+U by independent particles, moved to HSE06's gap, without excitons, local fields, phonons or spin–orbit coupling", "program": "dft", "known_error": "We have no test on magnets, and in our tests on 54 other crystals with direct gaps over 1.2 eV, it missed the refractive index measured below the gap by 3% on average."}, "notes": ["In a magnet one shift for all transitions is crude, and those within an ion's own shell, which colour many such crystals, are missing.", "The onsets share the error of HSE06's gap. In our tests on 44 magnetic insulators of 3d metals, HSE06 missed the measured gap, mostly an edge of absorption, by 0.7 eV on average, and was usually too wide.", "The remaining notes are on the crystal's structure and ground state.", "In our tests on five chlorides and bromides, the gap in r²SCAN with a U was up to 1.5 eV too narrow. We have tested no fluoride, whose gap may be several eV too narrow.", "r²SCAN+U can choose the wrong magnetic order, or give one to a crystal that really has none."], "caution": "The crystal's structure or ground state is in some doubt; see the notes after the results.", "values": {"refractive_index_at_long_wavelengths": 1.52, "electronic_permittivity": 2.3, "refractive_index_at_589_nm": 1.53, "abbe_number": 45, "onset_of_direct_absorption_at_1_per_μm_eV": 5.95, "onset_above_band_gap_eV": 0.24, "onset_of_direct_absorption_at_10_per_μm_eV": 6.63, "direct_absorption_at_589_nm_per_μm": 0, "efficiency_of_an_ideal_solar_cell_0.5_μm_thick_by_direct_absorption_percent": 0.0}, "structure": {"cell": {"a": 8.319}, "sites": [["Rb", "4a", 0, 0, 0], ["K", "4b", 0.5, 0.5, 0.5], ["Mn", "4c", 0.25, 0.25, 0.25], ["F", "24g", 0.0322, 0.25, 0.25]], "relaxed_in": "r²SCAN+U (U = 1.7 eV on Mn)", "starting_structure": "a calculated one from the Materials Project"}, "ground_state": {"method": "r²SCAN+U", "program": "dft", "energy_above_hull_meV_per_atom": 7, "magnetic_order": "ferromagnetic", "kind_of_order_is_decided_in_this_method": false}, "notes_on_the_results": {"notes": ["Every transition is moved up by 1.63 eV, which makes the least direct gap 5.72 eV, as in HSE06. That is also its band gap.", "The transition across r²SCAN+U's least direct gap, at X, is forbidden or nearly so: its Kane energy 2|p|²/m is under 0.01 eV. The first transition at that point whose mean Kane energy is 1 eV or more lies 1.21 eV higher.", "Up to 13 eV, the mean ε₂, smoothed by 0.1 eV, has peaks of 3.5 at 6.8 eV, 3.0 at 7.5 eV, 4.8 at 8.3 eV and 2.8 at 9.8 eV.", "The remaining notes are on the crystal's structure and ground state.", "The magnetic order is undecided, since the lowest states are too close to rank with confidence.", "The gap depends on the order: in r²SCAN+U and on the same k-points, another state, with opposed spins and no net moment, has a gap that is 0.07 eV wider."]}, "run_times": {"this_property": ["HSE06 single point (9 atoms, 4×4×4 k-mesh, spin-polarised): 15 s on 16 vCPUs (Intel Xeon).", "r²SCAN+U single point with independent-particle optics (9 atoms, 432 k-points, 75 bands, k·p interpolation between the k-points, spin-polarised): 69 s on 4 vCPUs (Intel Xeon).", "r²SCAN+U single point with independent-particle optics (9 atoms, 432 k-points, 1 k-point for the optics, 23 empty bands, spin-polarised): 52 s on 4 vCPUs (Intel Xeon).", "Together these used 12 vCPU-minutes."]}}